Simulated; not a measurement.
{"material": "amorphous SiO₂/largely crystalline HfO₂ with an oxide layer of 75% Ti and 25% W", "family": "dipole layers between amorphous silica and largely crystalline hafnia", "design": {"dopant": "W", "codopant": "Ti", "share": 75}, "added_cations_1e14_per_cm2": {"Ti": 5.44, "W": 1.81}, "method": "Learned potentials made this structure. NEP89 quenched the two films, and PET-MAD relaxed them, and then, with every mass set to 25 u, melted the middle of the stack at 5000 K, held it at 3200 K for 4.5 ps, cooled it to 1400 K in 9 ps and then to 100 K, and relaxed it. r²SCAN at 500 eV (PAW, Γ point, dipole correction) then relaxed it for up to 12 steps, towards 0.12 eV/Å. Atoms tagged 0 stayed where the potentials put them, and those tagged 2 moved as one body. The undoped stacks' and crystalline oxides' values were calculated beforehand in the DFT code, with the same PAW files. A threshold shift is the vacuum step of a blank, which is the same stack with a layer of HfO₂, less this stack's.", "check_against_measurements": "This method missed its check: for six elements, differences between mean shifts were 0.32 V off, where 0.25 was allowed and predicting no change gives 0.44. That supports a large change's direction, and not its size. The other quantities are unchecked. Measured with Ti alone, in other stacks: about +0.25 V for 1 nm of its oxide (Maeng et al., Applied Physics Letters 96, 082905, 2010). No measured shift was compared for W.", "limits": "There is no silicon channel, gate metal or fixed charge, and the layer was put at the interface by hand. The potentials have no explicit long-range electrostatics. PET-MAD's energies favour large dipoles more than r²SCAN's do, so it probably exaggerates differences between layers. The slab's free faces can set its gap. The melt's height is fixed by an assumed volume for each oxide, which the added thickness mostly repeats.", "note": "This is one small glass. Its step scatters from glass to glass by 0.6 to 1.2 V, depending on the layer, so only the mean of many is a prediction. A state's shares are as the DFT code divides it among the atoms, and another division would give other shares.", "zero_of_the_shifts": "The blank only adds HfO₂ to HfO₂, which should shift nothing, yet its vacuum step lies 0.26 ± 0.05 V from that of the stack with no layer, for an unknown cause. So the zero of these shifts is unsure by about that much, and those from the blank were mostly more negative than the measured ones. This layer's mean shift is negative from the blank and positive from the stack with no layer, so the calculation doesn't show which way it moves a threshold.", "threshold_shift_of_all_cells_V": {"mean": -0.244, "standard_error": 0.078, "cells": 125, "mean_from_the_stack_with_no_layer": 0.011}, "r2SCAN": {"vacuum_step_hafnia_less_silica_eV": -1.411, "slab_gap_eV": 3.026, "highest_filled_state_shares": {"O": 0.94, "Si": 0.02, "Hf": 0.03, "Ti": 0.01, "W": 0.0}, "lowest_empty_state_shares": {"O": 0.28, "Si": 0.01, "Hf": 0.01, "Ti": 0.39, "W": 0.31}, "threshold_shift_V": -0.418, "largest_force_left_eV_per_angstrom": 0.065, "dopants": {"Ti": {"effective_coordination_number": 4.26, "oxygen_bond_angstrom": 1.874, "share_of_its_oxygens_on_Si": 0.22, "share_of_its_oxygens_on_Hf": 0.67}, "W": {"effective_coordination_number": 4.46, "oxygen_bond_angstrom": 1.835, "share_of_its_oxygens_on_Si": 0.0, "share_of_its_oxygens_on_Hf": 0.6}}, "Si_O_Si_bridges": 44, "oxygens_on_one_Si": 8, "O_O_bonds": 0}, "structure_from_the_learned_potentials": {"cell_angstrom": [10.5, 10.5, 29.0], "elements": "O O Si O O Si O O O O Si Si O Si O O Si Si Si O Si O O O Si Si O O O O Si Si O O O O Si O O O O O Si O Si Si O Si O O O O Si O O O O O O O O Si O Si Si Si O O Si O O O O O Hf O O O O O O Hf Hf Hf Hf O Hf Hf O O O O O O O Hf O Hf O O O O O O Hf O Hf Hf O O Hf O Hf O O O O O Hf Hf Hf O O Hf O O O Hf O O O Hf Hf O O Hf O O O O Hf Hf O O O Ti Ti O Ti Ti W O O O O O W O Ti O Ti O O O O O O O O O", "tags": "10011100110111100111001010010100011010000001010000110001011001111111010121122121211112211111222221211221122211222122111111112222111221221211222211111111111111111111111111", "positions_angstrom": [[10.274, 5.225, 10.886], [4.109, 6.675, 7.201], [1.584, 4.051, 7.725], [5.014, 8.553, 11.494], [6.298, 3.75, 10.871], [9.449, 3.865, 10.946], [2.352, 7.379, 5.448], [8.678, 5.124, 7.342], [3.074, 2.055, 9.902], [0.145, 9.719, 15.894], [1.629, 8.667, 6.169], [7.095, 3.056, 12.095], [9.499, 7.745, 11.02], [1.543, 8.675, 9.372], [0.819, 3.806, 18.481], [1.655, 8.47, 7.795], [7.398, 9.168, 8.258], [2.132, 6.788, 13.666], [9.407, 9.276, 10.481], [8.357, 4.096, 12.159], [3.836, 0.393, 6.026], [2.869, 3.189, 7.257], [2.99, 5.391, 13.654], [0.127, 3.354, 7.56], [2.461, 3.846, 13.455], [7.943, 5.652, 5.978], [7.91, 9.407, 5.158], [0.204, 9.567, 9.549], [6.96, 10.434, 7.337], [1.096, 6.827, 12.443], [5.672, 6.67, 7.621], [6.789, 10.482, 5.717], [5.194, 10.15, 5.476], [2.797, 9.378, 10.16], [1.21, 7.087, 14.93], [5.534, 3.272, 6.383], [0.27, 6.726, 11.091], [0.074, 8.82, 5.681], [6.182, 8.06, 8.317], [6.534, 6.389, 6.29], [7.602, 4.289, 5.105], [2.514, 9.981, 5.774], [3.943, 3.288, 6.027], [5.327, 2.713, 8.802], [9.007, 8.393, 5.883], [4.142, 9.836, 10.949], [3.984, 0.674, 7.632], [2.973, 6.073, 6.195], [8.116, 2.613, 7.008], [3.692, 1.853, 5.273], [10.233, 2.48, 11.339], [1.642, 4.182, 9.329], [9.042, 3.619, 7.856], [3.614, 4.779, 5.373], [7.008, 1.477, 5.072], [3.511, 2.625, 13.781], [8.846, 6.849, 5.331], [4.0, 4.553, 10.17], [1.311, 7.179, 9.933], [8.65, 8.45, 7.482], [5.913, 5.393, 8.589], [4.321, 1.462, 9.016], [9.589, 10.293, 11.697], [9.441, 1.314, 12.177], [2.71, 3.588, 10.37], [5.444, 4.155, 9.572], [8.802, 3.582, 9.461], [6.072, 2.685, 13.297], [7.038, 2.917, 5.842], [7.993, 9.542, 9.709], [1.665, 5.462, 6.947], [3.975, 0.06, 12.485], [0.449, 6.022, 23.921], [9.539, 2.663, 20.285], [0.098, 1.834, 18.745], [8.089, 7.763, 21.913], [5.368, 0.767, 22.108], [3.249, 7.966, 13.513], [8.133, 2.511, 23.867], [7.0, 9.707, 19.978], [0.443, 2.522, 23.926], [1.383, 4.085, 16.446], [0.365, 7.487, 19.766], [8.357, 4.21, 19.721], [3.362, 6.445, 18.5], [0.442, 9.524, 23.928], [6.841, 4.262, 23.494], [5.626, 8.143, 19.938], [9.974, 7.837, 17.968], [8.461, 8.497, 14.1], [7.598, 5.297, 18.058], [7.187, 7.458, 18.912], [8.089, 4.26, 21.909], [8.133, 9.508, 23.873], [5.368, 4.267, 22.104], [1.591, 7.773, 23.499], [0.118, 0.77, 22.11], [4.31, 9.996, 17.015], [2.839, 7.778, 21.912], [3.392, 0.902, 18.072], [10.016, 1.274, 13.697], [8.089, 0.759, 21.914], [5.368, 7.77, 22.106], [8.765, 3.202, 17.895], [1.178, 8.061, 16.617], [0.116, 7.772, 22.112], [4.253, 2.518, 22.393], [6.839, 7.763, 23.497], [7.31, 5.947, 15.697], [8.155, 3.061, 15.445], [1.589, 0.772, 23.502], [8.138, 6.007, 23.868], [9.504, 2.517, 22.396], [4.381, 2.044, 20.159], [5.692, 2.516, 23.921], [2.884, 9.524, 23.872], [9.945, 5.093, 16.242], [5.937, 0.837, 18.089], [4.436, 2.789, 17.976], [8.469, 9.131, 18.614], [7.473, 1.797, 17.072], [6.879, 2.852, 19.803], [4.536, 6.459, 20.22], [6.212, 1.056, 20.136], [2.84, 4.27, 21.908], [2.889, 6.022, 23.863], [2.887, 2.525, 23.87], [9.506, 6.016, 22.395], [1.176, 0.13, 19.188], [2.03, 5.925, 17.052], [1.741, 5.951, 20.028], [9.502, 9.519, 22.399], [6.838, 0.762, 23.499], [6.099, 3.233, 17.01], [5.696, 6.016, 23.918], [4.256, 6.019, 22.39], [9.521, 5.926, 20.25], [0.118, 4.267, 22.11], [3.123, 3.209, 16.633], [9.678, 9.11, 20.237], [1.594, 4.27, 23.497], [4.252, 9.52, 22.397], [5.691, 9.515, 23.925], [2.839, 0.776, 21.915], [4.979, 0.325, 9.989], [6.48, 6.79, 17.236], [1.982, 4.151, 19.968], [4.883, 0.665, 15.453], [2.726, 0.679, 19.879], [4.77, 8.856, 13.275], [7.229, 9.338, 14.888], [1.998, 8.008, 18.609], [8.841, 0.61, 18.221], [5.688, 8.213, 14.837], [7.276, 8.768, 16.75], [3.503, 4.323, 19.029], [8.284, 4.581, 16.402], [6.296, 10.248, 13.54], [4.83, 1.424, 13.759], [2.826, 9.1, 16.246], [10.058, 0.791, 15.439], [4.996, 5.894, 17.337], [1.228, 3.74, 14.47], [4.816, 8.26, 18.074], [0.33, 1.986, 16.631], [1.748, 2.271, 20.139], [4.295, 9.76, 20.302], [8.089, 0.456, 15.578], [2.158, 3.666, 11.866], [7.861, 1.63, 11.891]]}, "structure_after_r2SCAN": {"cell_angstrom": [10.5, 10.5, 29.0], "elements": "O O Si O O Si O O O O Si Si O Si O O Si Si Si O Si O O O Si Si O O O O Si Si O O O O Si O O O O O Si O Si Si O Si O O O O Si O O O O O O O O Si O Si Si Si O O Si O O O O O Hf O O O O O O Hf Hf Hf Hf O Hf Hf O O O O O O O Hf O Hf O O O O O O Hf O Hf Hf O O Hf O Hf O O O O O Hf Hf Hf O O Hf O O O Hf O O O Hf Hf O O Hf O O O O Hf Hf O O O Ti Ti O Ti Ti W O O O O O W O Ti O Ti O O O O O O O O O", "tags": "10011100110111100111001010010100011010000001010000110001011001111111010121122121211112211111222221211221122211222122111111112222111221221211222211111111111111111111111111", "positions_angstrom": [[10.161, 5.227, 10.792], [4.109, 6.675, 7.201], [1.584, 4.051, 7.725], [4.815, 8.625, 11.542], [6.278, 3.776, 10.84], [9.379, 3.849, 10.923], [2.352, 7.379, 5.448], [8.678, 5.124, 7.342], [3.032, 2.104, 9.91], [-0.243, 9.935, 15.943], [1.629, 8.667, 6.169], [7.019, 3.045, 12.062], [9.393, 7.754, 10.989], [1.46, 8.696, 9.359], [0.394, 4.075, 18.423], [1.655, 8.47, 7.795], [7.398, 9.168, 8.258], [1.875, 6.877, 13.705], [9.338, 9.291, 10.481], [8.308, 4.052, 12.163], [3.836, 0.393, 6.026], [2.869, 3.189, 7.257], [2.774, 5.503, 13.779], [0.127, 3.354, 7.56], [2.275, 3.96, 13.484], [7.943, 5.652, 5.978], [7.91, 9.407, 5.158], [0.109, 9.568, 9.512], [6.96, 10.434, 7.337], [0.888, 6.755, 12.459], [5.672, 6.67, 7.621], [6.789, 10.482, 5.717], [5.194, 10.15, 5.476], [2.679, 9.462, 10.13], [0.911, 7.276, 14.912], [5.534, 3.272, 6.383], [0.15, 6.721, 11.059], [0.074, 8.82, 5.681], [6.182, 8.06, 8.317], [6.534, 6.389, 6.29], [7.602, 4.289, 5.105], [2.514, 9.981, 5.774], [3.943, 3.288, 6.027], [5.28, 2.733, 8.795], [9.007, 8.393, 5.883], [3.997, 9.913, 10.947], [3.984, 0.674, 7.632], [2.973, 6.073, 6.195], [8.116, 2.613, 7.008], [3.692, 1.853, 5.273], [10.171, 2.466, 11.313], [1.626, 4.226, 9.322], [9.042, 3.619, 7.856], [3.614, 4.779, 5.373], [7.008, 1.477, 5.072], [3.336, 2.747, 13.827], [8.846, 6.849, 5.331], [3.978, 4.583, 10.177], [1.242, 7.219, 9.97], [8.65, 8.45, 7.482], [5.913, 5.393, 8.589], [4.272, 1.49, 9.016], [9.555, 10.297, 11.706], [9.34, 1.322, 12.142], [2.675, 3.643, 10.384], [5.411, 4.174, 9.56], [8.743, 3.538, 9.443], [5.93, 2.706, 13.218], [7.038, 2.917, 5.842], [7.934, 9.579, 9.714], [1.665, 5.462, 6.947], [3.748, 0.166, 12.455], [-0.035, 6.336, 23.909], [9.092, 2.984, 20.264], [-0.359, 2.125, 18.732], [7.605, 8.077, 21.9], [4.885, 1.082, 22.095], [2.958, 8.08, 13.503], [7.65, 2.825, 23.855], [6.56, 9.995, 19.959], [-0.04, 2.836, 23.914], [0.999, 4.308, 16.392], [-0.065, 7.774, 19.762], [7.896, 4.506, 19.706], [2.948, 6.712, 18.492], [-0.042, 9.839, 23.915], [6.358, 4.576, 23.482], [5.187, 8.442, 19.934], [9.556, 8.092, 17.973], [8.207, 8.684, 14.166], [7.232, 5.584, 18.009], [6.743, 7.72, 18.924], [7.606, 4.574, 21.897], [7.65, 9.822, 23.861], [4.885, 4.582, 22.092], [1.107, 8.087, 23.486], [-0.365, 1.084, 22.098], [3.883, 10.27, 17.017], [2.355, 8.093, 21.899], [2.965, 1.197, 18.043], [9.791, 1.379, 13.695], [7.605, 1.074, 21.902], [4.885, 8.085, 22.094], [8.317, 3.45, 17.869], [0.794, 8.272, 16.601], [-0.367, 8.086, 22.099], [3.77, 2.832, 22.381], [6.356, 8.077, 23.485], [6.902, 6.17, 15.66], [7.737, 3.28, 15.414], [1.105, 1.086, 23.489], [7.655, 6.321, 23.855], [9.021, 2.831, 22.384], [3.925, 2.342, 20.141], [5.209, 2.83, 23.909], [2.401, 9.838, 23.86], [9.541, 5.293, 16.147], [5.503, 1.137, 18.093], [4.05, 3.079, 17.992], [8.042, 9.389, 18.621], [7.045, 2.026, 17.041], [6.42, 3.146, 19.817], [4.092, 6.749, 20.216], [5.764, 1.34, 20.146], [2.356, 4.585, 21.896], [2.406, 6.337, 23.85], [2.403, 2.84, 23.858], [9.023, 6.331, 22.383], [0.749, 0.426, 19.153], [1.623, 6.162, 17.053], [1.293, 6.224, 20.006], [9.019, 9.834, 22.387], [6.354, 1.077, 23.486], [5.709, 3.509, 17.009], [5.212, 6.33, 23.906], [3.773, 6.333, 22.378], [9.063, 6.228, 20.242], [-0.365, 4.581, 22.098], [2.751, 3.488, 16.637], [9.25, 9.412, 20.225], [1.11, 4.584, 23.484], [3.768, 9.834, 22.385], [5.208, 9.83, 23.913], [2.356, 1.091, 21.903], [4.904, 0.361, 10.015], [6.103, 7.048, 17.216], [1.533, 4.433, 19.921], [4.668, 0.788, 15.438], [2.288, 0.989, 19.855], [4.482, 8.951, 13.3], [6.94, 9.536, 14.889], [1.579, 8.269, 18.589], [8.41, 0.872, 18.203], [5.42, 8.363, 14.824], [6.909, 9.005, 16.76], [3.079, 4.608, 19.022], [7.875, 4.806, 16.36], [6.045, 10.377, 13.492], [4.632, 1.521, 13.718], [2.428, 9.346, 16.221], [9.713, 1.005, 15.453], [4.607, 6.186, 17.342], [0.977, 3.837, 14.419], [4.384, 8.567, 18.08], [-0.059, 2.242, 16.624], [1.278, 2.565, 20.126], [3.854, 10.076, 20.291], [7.749, 0.675, 15.558], [2.097, 3.781, 11.871], [7.76, 1.612, 11.832]]}, "run_times": ["melt and quench of 2 cells with the learned potential PET-MAD, 64 runs (170 atoms): 3,708 to 6,446 s each on 4 vCPUs (AMD EPYC).", "r²SCAN relaxation, 128 runs (170 atoms): 111 to 1,023 s each on 16 vCPUs (AMD EPYC, Intel Xeon).", "HSE06 single point, 4 runs (170 atoms): 633 to 946 s each on 16 vCPUs (AMD EPYC, Intel Xeon)."]}